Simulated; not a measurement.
{"formula": "HfO2", "space_group": "P2_1/c", "property": "a dopant's or impurity's charge states, levels and formation energy", "of": {"defect": "Pd on Hf's site"}, "series": ["Guests on Hf's site in HfO2 (P2_1/c)", "Pd on Hf's site in different crystals"], "results": {"r²SCAN": {"method": {"name": "r²SCAN supercell at one k-point, searched from several starting structures in PBEsol, with more supplied afterwards, corrected for its size, and set against HSE06's band edges, with the energies of the states that are stable or nearly so from a larger supercell of 144 atoms", "program": "VASP 6.6.1 for the supercells and the alignment of the band edges, and our DFT code for the host's permittivities, gap in HSE06 and competing phases, with our own scripts for the search, the relaxations and the size correction", "known_error": "As it's run here, against 33 measured levels of 4d and 5d metals on a site (21 in Si or Ge), this method was 0.18 eV off on average, or 14% of the gap (35% at worst), and mostly too high, where guessing mid-gap is 26% off. Any that it didn't find in the gap (5) count as at its edge. That passed our mark. The tests of the method as it's run here weren't blind: the calculation, and our rules for which values count, were refined after results on those cases had been seen, though nothing was fitted to them. Formation energies were checked only for 8 interstitial 3d metals in Si, and were 0.43 eV (16%) from measured ones on average, and mostly too low.", "formation_energies": "They are VASP's, all lowered by 0.14 eV, which is our DFT code's difference from it on single points at a charge of −2, each with its own elements. That is because VASP's PAW files here are lighter. At a charge of 0 the shifted energy still lies about 0.11 eV above our DFT code's."}, "values": {"host_band_gap_in_HSE06_eV": 5.68, "stable_charges": [0, -1, -2, -3, -4], "further_charges_may_be_stable": true, "transition_levels": [{"charges": "0/-1", "above_valence_band_eV": 2.41, "below_conduction_band_eV": 3.27}, {"charges": "-1/-2", "above_valence_band_eV": 2.57, "below_conduction_band_eV": 3.12}, {"charges": "-2/-3", "above_valence_band_eV": 4.32, "below_conduction_band_eV": 1.36}, {"charges": "-3/-4", "above_valence_band_eV": 4.57, "below_conduction_band_eV": 1.11}], "formation_energy_with_fermi_level_at_valence_band_top_eV": {"0": 2.09, "-1": 4.5, "-2": 7.07, "-3": 11.39, "-4": 15.97}, "formation_energy_with_fermi_level_in_mid_gap_eV": 1.39, "growth_for_these_energies": {"favours_the_defect": "most", "chemical_potentials_from_elements_at_0_K_eV": {"Pd": -0.08, "Hf": -9.21}, "in_equilibrium_with": ["O₂ gas at 1000 K and 1 bar", "solid PdO from the Materials Project"]}, "unpaired_electrons": {"0": 0, "-1": 1, "-2": 0, "-3": 1, "-4": 0}, "capture_of_a_carrier": {"charge_before": -1, "captures": "electron", "zero_phonon_line_eV": 3.12, "relaxation_energy_eV": 1.91, "mean_phonon_energy_meV": null, "huang_rhys_factor": null, "classical_barrier_to_nonradiative_capture_eV": null, "emission_peak_if_radiative_eV": 1.2, "emission_width_at_300_K_eV": null}}, "bader_charges": {"method": "Bader's partition of r²SCAN's density in our DFT code, on VASP's structures and spins, in units of e. They are usually much smaller than formal charges.", "by_the_cell's_charge": {"0": {"guest": 1.52, "atom_that_it_replaces": 2.73, "nearest_neighbours": [{"element": "O", "count": 6, "mean_charge": -1.18, "in_the_perfect_crystal": -1.36}]}, "−1": {"guest": 1.32, "atom_that_it_replaces": 2.73, "nearest_neighbours": [{"element": "O", "count": 6, "mean_charge": -1.24, "in_the_perfect_crystal": -1.36}]}, "−2": {"guest": 0.93, "atom_that_it_replaces": 2.73, "nearest_neighbours": [{"element": "O", "count": 4, "mean_charge": -1.25, "in_the_perfect_crystal": -1.36}]}, "−3": {"guest": 0.6, "atom_that_it_replaces": 2.73, "nearest_neighbours": [{"element": "O", "count": 4, "mean_charge": -1.3, "in_the_perfect_crystal": -1.36}]}, "−4": {"guest": 0.07, "atom_that_it_replaces": 2.73, "nearest_neighbours": [{"element": "O", "count": 2, "mean_charge": -1.24, "in_the_perfect_crystal": -1.34}]}}}, "second_code": {"method": "Our DFT code repeated the stable states in r²SCAN as single points on VASP's structures and spins, with its own PAW files and its own energies of the elements. It then searched each for a lower electronic state, with the spin free and the atoms held. The structures, the band edges, any change in a larger supercell and any hydrogen-like estimate are taken from the first calculation, so those aren't checked.", "levels_above_valence_band": {"(0/−1)": {"VASP_eV": 2.41, "dft_eV": 2.48, "difference_as_percent_of_the_gap": 1.2}, "(−1/−2)": {"VASP_eV": 2.57, "dft_eV": 2.61, "difference_as_percent_of_the_gap": 0.8}, "(−2/−3)": {"VASP_eV": 4.32, "dft_eV": 4.35, "difference_as_percent_of_the_gap": 0.4}, "(−3/−4)": {"VASP_eV": 4.57, "dft_eV": 4.61, "difference_as_percent_of_the_gap": 0.6}}, "formation_energy_from_the_elements_in_mid_gap": {"VASP_eV": 10.66, "dft_eV": 10.51, "difference_as_percent": -1.3}, "search_by_charge": {"0": "It found no state more than 0.05 eV lower.", "−1": "It found no state more than 0.05 eV lower.", "−2": "It found no state more than 0.05 eV lower.", "−3": "It found no state more than 0.05 eV lower.", "−4": "It found no state more than 0.05 eV lower."}}, "g0w0": {"method": "Our DFT code ran G₀W₀ from r²SCAN, without spin–orbit coupling, on the host's own cell, with a k-mesh of 3×3×3, and on the defect's closed shells, with the supercell's 72 sites and one k-point. A closed shell's quasiparticle gives the level with the atoms held, and our own code corrects that for the cell's size, taking its charge as a point. VASP's energy of the relaxation that follows is added where an electron leaves, and subtracted where one arrives. A level that takes several electrons at once is the mean of its steps. These levels weren't converged in the cell's size or checked against measurements, and a d or f level can depend strongly on the functional from which G₀W₀ starts.", "host's_gap_eV": 6.11, "levels": {"(0/−1)": {"r²SCAN's_level_as_percent_of_HSE06's_gap": 42, "G₀W₀'s_level_above_its_valence_band_eV": 2.44, "as_percent_of_its_gap": 40, "steps": [{"from_charge": 0, "to_charge": -1, "G₀W₀'s_level_with_the_atoms_held_eV": 3.55, "r²SCAN's_relaxation_energy_eV": 1.12, "change_in_a_larger_supercell_eV": 0.01}]}, "(−1/−2)": {"r²SCAN's_level_as_percent_of_HSE06's_gap": 45, "G₀W₀'s_level_above_its_valence_band_eV": 2.6, "as_percent_of_its_gap": 43, "steps": [{"from_charge": -2, "to_charge": -1, "G₀W₀'s_level_with_the_atoms_held_eV": 1.27, "r²SCAN's_relaxation_energy_eV": 1.33}]}, "(−2/−3)": {"r²SCAN's_level_as_percent_of_HSE06's_gap": 76, "G₀W₀'s_level_above_its_valence_band_eV": 4.45, "as_percent_of_its_gap": 73, "steps": [{"from_charge": -2, "to_charge": -3, "G₀W₀'s_level_with_the_atoms_held_eV": 5.57, "r²SCAN's_relaxation_energy_eV": 1.1, "change_in_a_larger_supercell_eV": -0.03}]}, "(−3/−4)": {"r²SCAN's_level_as_percent_of_HSE06's_gap": 80, "G₀W₀'s_level_above_its_valence_band_eV": 4.78, "as_percent_of_its_gap": 78, "steps": [{"from_charge": -4, "to_charge": -3, "G₀W₀'s_level_with_the_atoms_held_eV": 3.12, "r²SCAN's_relaxation_energy_eV": 1.66, "change_in_a_larger_supercell_eV": -0.01}]}}}}, "HSE06": {"method": {"name": "HSE06 supercell at one k-point, with the atoms relaxed from where r²SCAN left them after a search in PBEsol, and from the structures that were supplied afterwards, and corrected for its size, with r²SCAN's changes of energy in a larger supercell of 144 atoms", "program": "Our DFT code, after the semilocal runs in VASP 6.6.1, with our own scripts for the search, the relaxations and the size correction", "known_error": "As it's run here, against 33 measured levels of 4d and 5d metals on a site (21 in Si or Ge), this method was 0.12 eV off on average, or 10% of the gap (32% at worst), and mostly too high, where guessing mid-gap is 26% off. Any that it didn't find in the gap (6) count as at its edge. That passed our mark. The tests of the method as it's run here weren't blind: the calculation, and our rules for which values count, were refined after results on those cases had been seen, though nothing was fitted to them."}, "values": {"host_band_gap_eV": 5.72, "stable_charges": [0, -1, -2, -3, -4], "further_charges_may_be_stable": true, "transition_levels": [{"charges": "0/-1", "above_valence_band_eV": 2.33, "below_conduction_band_eV": 3.39}, {"charges": "-1/-2", "above_valence_band_eV": 2.48, "below_conduction_band_eV": 3.25}, {"charges": "-2/-3", "above_valence_band_eV": 4.38, "below_conduction_band_eV": 1.35}, {"charges": "-3/-4", "above_valence_band_eV": 4.83, "below_conduction_band_eV": 0.9}], "capture_of_a_carrier": {"charge_before": -1, "captures": "electron", "zero_phonon_line_eV": 3.25, "relaxation_energy_eV": 1.98, "mean_phonon_energy_meV": null, "huang_rhys_factor": null, "classical_barrier_to_nonradiative_capture_eV": null, "emission_peak_if_radiative_eV": 1.27, "emission_width_at_300_K_eV": null}}}, "DD-RSH-CAM": {"method": {"name": "DD-RSH-CAM supercell at one k-point, with the atoms relaxed from where r²SCAN left them after a search in PBEsol, and from the structures that were supplied afterwards, and corrected for its size, with r²SCAN's changes of energy in a larger supercell of 144 atoms", "program": "Our DFT code, after the semilocal runs in VASP 6.6.1, with our own scripts for the search, the relaxations and the size correction", "known_error": "As it's run here, against 31 measured levels of 4d and 5d metals on a site (21 in Si or Ge), this method was 0.17 eV off on average, or 13% of the gap (32% at worst), and mostly too high, where guessing mid-gap is 25% off. Any that it didn't find in the gap (6) count as at its edge. That passed our mark. It gave no value for 2 more. The tests of the method as it's run here weren't blind: the calculation, and our rules for which values count, were refined after results on those cases had been seen, though nothing was fitted to them."}, "values": {"host_band_gap_eV": 6.84, "stable_charges": [0, -1, -2, -3, -4], "further_charges_may_be_stable": true, "transition_levels": [{"charges": "0/-1", "above_valence_band_eV": 2.7, "below_conduction_band_eV": 4.14}, {"charges": "-1/-2", "above_valence_band_eV": 3.11, "below_conduction_band_eV": 3.73}, {"charges": "-2/-3", "above_valence_band_eV": 4.91, "below_conduction_band_eV": 1.93}, {"charges": "-3/-4", "above_valence_band_eV": 5.85, "below_conduction_band_eV": 0.99}], "capture_of_a_carrier": {"charge_before": -1, "captures": "electron", "zero_phonon_line_eV": 3.73, "relaxation_energy_eV": 1.99, "mean_phonon_energy_meV": null, "huang_rhys_factor": null, "classical_barrier_to_nonradiative_capture_eV": null, "emission_peak_if_radiative_eV": 1.74, "emission_width_at_300_K_eV": null}}}}, "agreement": "The functionals r²SCAN, HSE06 and DD-RSH-CAM agree that this defect can turn negative (an acceptor level), and that it is stable at a charge of 0, −1, −2, −3 and −4. A level counts here however deep it is, and needn't dope the crystal. Further charges may be stable in each. Of the levels that can be compared, (−3/−4) differs most: r²SCAN, HSE06 and DD-RSH-CAM put it 80%, 84% and 86% of the way up their gaps, and differ by 6% of the gap. These results aren't independent: they share the structures that were supplied, the hybrids otherwise start from r²SCAN's structures and spins, or from each other's, and try no other charge, and r²SCAN takes HSE06's band edges.", "formation_energy_from_the_elements_in_mid_gap": {"about": "The guest comes from its element at 0 K, and any atom that it replaces returns to its own, so no compound limits their chemical potentials. The Fermi level is in the middle of HSE06's gap, and each method has its own lowest charge there. The elements have r²SCAN's structures and magnetic orders in each method, but for weak moments and moves worth under 0.05 eV, and any change that r²SCAN found in a larger supercell is added in each. Unless it's noted otherwise, the r²SCAN and rev-vdW-DF2 values are VASP's, shifted by our DFT code's difference from it on single points in r²SCAN. The HSE06 value comes from the same code and supercells as its levels, with no dispersion forces. The rev-vdW-DF2 value comes from single points in VASP on r²SCAN's structures and spins, at each charge within 0.5 eV of the lowest in r²SCAN. HSE06's and rev-vdW-DF2's formation energies haven't been checked against measurements. HSE06's value rests on elemental Hf and Pd, and a hybrid is poorly suited to a metal with partly filled d bands.", "r²SCAN": {"program": "VASP, shifted towards our DFT code", "charge": -2, "energy_eV": 10.51}, "HSE06": {"program": "our DFT code", "charge": -2, "energy_eV": 10.3, "by_charge_with_fermi_level_at_valence_band_top_eV": {"0": 11.21, "−1": 13.54, "−2": 16.02, "−3": 20.4, "−4": 25.23}}, "rev-vdW-DF2": {"program": "VASP, shifted towards our DFT code", "charge": -2, "energy_eV": 10.11}, "agreement": {"on_the_sign": "they agree", "spread_eV": 0.4, "spread_as_percent_of_the_mean_size": 4}}, "explaining_quantities": {"about": "These are for the first supercell, and the charges that came out stable, except those whose energy is only an estimate. Each functional relaxes from the last one's structure, and stops once it's predicted to gain under 8 meV more (16 in r²SCAN, after its first step), so distances may be a few hundredths of an Å off its own minimum, or still the last one's. One k-point can split bonds that should be equal, by as much as 6% for a soft centre in a narrow gap, and so a splitting of that size doesn't show a real distortion. A guest's move off its site may be false too. Orbitals are Kohn–Sham ones at the supercell's one k-point, which misses the band edges, and count from that functional's own valence-band top with no correction for the cell's charge, so they aren't transition levels. The nearest atoms needn't all be bonded.", "host_band_edges_on_r²SCAN's_structure_with_the_mean_potentials_aligned": {"r²SCAN": {"valence_band_top_eV": 0.0, "conduction_band_bottom_eV": 4.55}, "HSE06": {"valence_band_top_eV": -0.7, "conduction_band_bottom_eV": 4.98}}, "host_static_permittivity_in_r²SCAN_principal_values": [14.6, 18.2, 20.1], "r²SCAN": {"moments_and_shares": "within VASP's atomic spheres", "nearest_atoms_of_the_replaced_atom_Å": {"O": [2.04, 2.05, 2.13, 2.14, 2.16, 2.24, 2.25]}, "by_charge": {"0": {"no_atom_moved_in_this_functional": true, "nearest_atoms_Å": {"O": [1.96, 1.96, 2.05, 2.06, 2.11, 2.15, 2.85]}, "guest_off_its_site_Å": 0.29, "largest_move_of_a_host_atom_Å": 0.33, "the_cell's_moment_μB": 0, "highest_filled_orbital": {"eV": -0.05, "percent_on_the_guest": 1}, "lowest_empty_orbital": {"eV": 2.03, "percent_on_the_guest": 52}}, "-1": {"no_atom_moved_in_this_functional": true, "nearest_atoms_Å": {"O": [1.97, 2.0, 2.15, 2.2, 2.22, 2.23, 2.84]}, "guest_off_its_site_Å": 0.29, "largest_move_of_a_host_atom_Å": 0.3, "the_cell's_moment_μB": 1, "moment_on_the_guest_μB": 0.64, "highest_filled_orbital": {"eV": 1.35, "percent_on_the_guest": 51}, "lowest_empty_orbital": {"eV": 2.32, "percent_on_the_guest": 55}}, "-2": {"nearest_atoms_Å": {"O": [1.97, 2.01, 2.02, 2.05, 2.95, 3.01], "Hf": [2.91]}, "guest_off_its_site_Å": 0.79, "largest_move_of_a_host_atom_Å": 0.29, "the_cell's_moment_μB": 0, "highest_filled_orbital": {"eV": 1.1, "percent_on_the_guest": 79}, "lowest_empty_orbital": {"eV": 3.54, "percent_on_the_guest": 59}}, "-3": {"nearest_atoms_Å": {"O": [2.07, 2.09, 2.15, 2.25, 2.99, 2.99], "Hf": [2.87]}, "guest_off_its_site_Å": 0.8, "largest_move_of_a_host_atom_Å": 0.29, "the_cell's_moment_μB": 1, "moment_on_the_guest_μB": 0.74, "highest_filled_orbital": {"eV": 2.84, "percent_on_the_guest": 63}, "lowest_empty_orbital": {"eV": 4.4, "percent_on_the_guest": 66}}, "-4": {"nearest_atoms_Å": {"O": [2.03, 2.05, 2.65, 2.72, 2.82], "Hf": [2.64, 2.78]}, "guest_off_its_site_Å": 1.4, "largest_move_of_a_host_atom_Å": 1.06, "the_cell's_moment_μB": 0, "highest_filled_orbital": {"eV": 2.23, "percent_on_the_guest": 69}, "lowest_empty_orbital": {"eV": 4.83, "percent_on_the_guest": 15}}}}, "HSE06": {"moments_and_shares": "Hirshfeld's and Voronoi's, in our DFT code", "nearest_atoms_of_the_replaced_atom_Å": {"O": [2.04, 2.05, 2.13, 2.14, 2.16, 2.24, 2.25]}, "by_charge": {"0": {"nearest_atoms_Å": {"O": [1.93, 1.94, 2.03, 2.04, 2.09, 2.14, 2.85]}, "guest_off_its_site_Å": 0.29, "largest_move_of_a_host_atom_Å": 0.32, "the_cell's_moment_μB": 0, "highest_filled_orbital": {"eV": -0.04, "percent_on_the_guest": 0}, "lowest_empty_orbital": {"eV": 3.36, "percent_on_the_guest": 46}}, "-1": {"nearest_atoms_Å": {"O": [1.96, 1.97, 2.14, 2.19, 2.21, 2.23, 2.83]}, "guest_off_its_site_Å": 0.29, "largest_move_of_a_host_atom_Å": 0.29, "the_cell's_moment_μB": 1, "moment_on_the_guest_μB": 0.64, "highest_filled_orbital": {"eV": 1.2, "percent_on_the_guest": 39}, "lowest_empty_orbital": {"eV": 3.72, "percent_on_the_guest": 51}}, "-2": {"nearest_atoms_Å": {"O": [1.95, 2.0, 2.01, 2.04, 2.95, 3.01], "Hf": [2.91]}, "guest_off_its_site_Å": 0.79, "largest_move_of_a_host_atom_Å": 0.28, "the_cell's_moment_μB": 0, "highest_filled_orbital": {"eV": 0.98, "percent_on_the_guest": 65}, "lowest_empty_orbital": {"eV": 5.13, "percent_on_the_guest": 51}}, "-3": {"nearest_atoms_Å": {"O": [2.06, 2.09, 2.14, 2.25, 2.96, 2.97], "Hf": [2.89]}, "guest_off_its_site_Å": 0.77, "largest_move_of_a_host_atom_Å": 0.28, "the_cell's_moment_μB": 1, "moment_on_the_guest_μB": 0.74, "highest_filled_orbital": {"eV": 2.83, "percent_on_the_guest": 54}, "lowest_empty_orbital": {"eV": 5.99, "percent_on_the_guest": 22}}, "-4": {"nearest_atoms_Å": {"O": [2.03, 2.04, 2.65, 2.73, 2.82], "Hf": [2.65, 2.79]}, "guest_off_its_site_Å": 1.39, "largest_move_of_a_host_atom_Å": 1.05, "the_cell's_moment_μB": 0, "highest_filled_orbital": {"eV": 2.48, "percent_on_the_guest": 60}, "lowest_empty_orbital": {"eV": 5.99, "percent_on_the_guest": 13}}}}, "DD-RSH-CAM": {"moments_and_shares": "Hirshfeld's and Voronoi's, in our DFT code", "nearest_atoms_of_the_replaced_atom_Å": {"O": [2.05, 2.05, 2.13, 2.14, 2.15, 2.24, 2.25]}, "by_charge": {"0": {"nearest_atoms_Å": {"O": [1.91, 1.92, 2.02, 2.02, 2.08, 2.14, 2.86]}, "guest_off_its_site_Å": 0.29, "largest_move_of_a_host_atom_Å": 0.33, "the_cell's_moment_μB": 0, "highest_filled_orbital": {"eV": -0.05, "percent_on_the_guest": 0}, "lowest_empty_orbital": {"eV": 4.61, "percent_on_the_guest": 47}}, "-1": {"nearest_atoms_Å": {"O": [1.95, 1.96, 2.13, 2.19, 2.21, 2.24, 2.83]}, "guest_off_its_site_Å": 0.3, "largest_move_of_a_host_atom_Å": 0.3, "the_cell's_moment_μB": 1, "moment_on_the_guest_μB": 0.7, "highest_filled_orbital": {"eV": 0.89, "percent_on_the_guest": 32}, "lowest_empty_orbital": {"eV": 4.84, "percent_on_the_guest": 51}}, "-2": {"nearest_atoms_Å": {"O": [1.95, 2.0, 2.0, 2.04, 2.94, 3.02], "Hf": [2.94]}, "guest_off_its_site_Å": 0.78, "largest_move_of_a_host_atom_Å": 0.29, "the_cell's_moment_μB": 0, "highest_filled_orbital": {"eV": 0.87, "percent_on_the_guest": 62}, "lowest_empty_orbital": {"eV": 6.5, "percent_on_the_guest": 50}}, "-3": {"nearest_atoms_Å": {"O": [2.09, 2.12, 2.14, 2.26, 2.92, 2.93], "Hf": [2.96]}, "guest_off_its_site_Å": 0.7, "largest_move_of_a_host_atom_Å": 0.29, "the_cell's_moment_μB": 1, "moment_on_the_guest_μB": 0.8, "highest_filled_orbital": {"eV": 2.5, "percent_on_the_guest": 51}, "lowest_empty_orbital": {"eV": 7.15, "percent_on_the_guest": 1}}, "-4": {"nearest_atoms_Å": {"O": [2.02, 2.03, 2.68, 2.72, 2.81], "Hf": [2.64, 2.8]}, "guest_off_its_site_Å": 1.38, "largest_move_of_a_host_atom_Å": 1.04, "the_cell's_moment_μB": 0, "highest_filled_orbital": {"eV": 2.77, "percent_on_the_guest": 60}, "lowest_empty_orbital": {"eV": 7.12, "percent_on_the_guest": 10}}}}}, "structure": {"host": {"relaxed_in": "r²SCAN", "relaxed_by": "our DFT code", "cell": {"a": 5.113, "b": 5.182, "c": 5.295, "beta": 99.47}, "sites": [["Hf", "4e", 0.2237, 0.0419, 0.2917], ["O", "4e", 0.052, 0.7423, 0.5215], ["O", "4e", 0.4299, 0.1661, 0.6561]], "starting_structure": "a measured one from the Crystallography Open Database"}, "defect_in_r²SCAN": {"supercell_vectors_Å": [[5.978, -5.182, -5.23], [5.978, 5.182, -5.23], [3.385, 0.0, 10.441]], "the_16_nearest_atoms_from_the_guest_by_charge_Å": {"0": [["O", 1.71, -0.96, 0.04], ["O", 0.7, 0.79, 1.66], ["O", -1.1, -1.43, 0.97], ["O", 1.0, 1.54, -0.94], ["O", -1.62, 1.18, 0.67], ["O", -0.74, -1.21, -1.61], ["O", -1.39, 1.34, -2.1], ["Hf", 2.44, -0.33, 1.95], ["Hf", -0.53, 2.3, 2.34], ["Hf", -2.77, -0.34, 1.94], ["Hf", -2.28, -2.42, -0.7], ["O", 1.21, -1.81, 2.65], ["Hf", -2.27, 2.68, -0.73], ["O", -3.5, -1.0, 0.09], ["Hf", 0.3, 2.23, -2.86], ["O", 3.47, 1.22, 0.72]], "-1": [["O", 1.72, -0.95, 0.04], ["O", 0.71, 0.81, 1.68], ["O", -1.65, 1.19, 0.7], ["O", -0.76, -1.26, -1.63], ["O", 1.05, 1.68, -0.99], ["O", -1.26, -1.53, 1.02], ["O", -1.38, 1.34, -2.09], ["Hf", 2.41, -0.32, 1.93], ["Hf", -0.53, 2.29, 2.34], ["Hf", -2.75, -0.32, 1.92], ["Hf", -2.3, -2.42, -0.68], ["O", 1.19, -1.8, 2.64], ["Hf", -2.27, 2.68, -0.72], ["Hf", 0.33, 2.25, -2.84], ["O", -3.52, -0.96, 0.05], ["O", 3.47, 1.25, 0.71]], "-2": [["O", 0.88, 1.76, 0.08], ["O", -1.01, -1.58, -0.74], ["O", 1.53, -0.96, 0.92], ["O", -1.46, 1.09, -0.95], ["Hf", 0.2, 2.23, -1.86], ["O", 0.44, 0.7, 2.83], ["O", -1.52, -1.65, 2.01], ["O", 1.37, 0.73, -2.63], ["O", -2.07, 1.29, 1.86], ["Hf", -2.08, -0.42, -2.32], ["O", 1.88, -1.93, -1.64], ["Hf", 2.07, -0.35, 2.85], ["Hf", 0.14, -3.01, -1.89], ["Hf", -2.51, -2.54, 0.34], ["Hf", -2.47, 2.58, 0.34], ["Hf", 2.62, -2.54, 0.29]], "-3": [["O", 0.88, 1.86, 0.1], ["O", -1.07, -1.6, -0.81], ["O", 1.61, -1.0, 1.01], ["O", -1.59, 1.23, -1.01], ["Hf", 0.2, 2.22, -1.8], ["O", -1.51, -1.62, 2.0], ["O", 0.46, 0.73, 2.86], ["O", -2.05, 1.32, 1.87], ["O", 1.4, 0.77, -2.63], ["Hf", -2.06, -0.36, -2.29], ["O", 1.91, -1.91, -1.63], ["Hf", 0.15, -2.96, -1.88], ["Hf", -2.5, -2.5, 0.33], ["Hf", 2.09, -0.34, 2.86], ["Hf", -2.45, 2.6, 0.34], ["O", -0.46, -1.47, -3.31]], "-4": [["O", 0.23, -1.62, 1.2], ["O", -0.13, 2.0, -0.4], ["Hf", 1.0, -0.11, 2.44], ["O", -2.01, -1.26, -1.17], ["O", -0.55, 1.06, 2.45], ["Hf", 1.57, -2.29, -0.1], ["O", 0.89, -1.71, -2.06], ["O", 2.3, 1.52, 1.33], ["O", 0.32, 0.99, -2.99], ["O", -2.56, 1.5, -1.41], ["O", -2.57, -1.33, 1.65], ["Hf", 1.58, 2.95, -0.11], ["O", 2.73, 1.42, -1.33], ["Hf", 2.02, -0.11, -2.68], ["O", 2.78, -1.18, 1.52], ["Hf", -0.88, 2.48, -2.23]]}}}, "notes": {"on all the methods": ["Charges from 0 to −4 were calculated, in a supercell of 72 atoms whose images lie 9.5 Å apart. There, at one mean-value k-point, away from Γ, VASP relaxed 104 defect structures with PBEsol, and then, with r²SCAN, the best at each charge that the defect held. A relaxation stops, often at its first step in the second functional, once it is predicted to gain under 4 meV more in the first or 8 meV in the second (16 after its first step), and that gain is counted. One that runs out of steps may have up to 50 meV left. The size correction (after Kumagai and Oba) uses a static permittivity of 15 to 20 by axis. Of the structures in PBEsol, 44 began from random distortions, at charges of 0, −1, −2, −3 and −4. Where PBEsol left other forms near the best there, the lowest few were relaxed in r²SCAN too. Last, nine in PBEsol began from the best structure of a nearby charge. That stage found no clearly lower state that is counted. After all that, one more structure was supplied, since other runs of ours suggested a lower state or a further stable charge. At −4 there was one from a separate search of ours for the same defect, in r²SCAN and HSE06, whose moves of the atoms were copied from a wider supercell. That one was relaxed in r²SCAN in the first supercell and, if it was sound there, in the larger one, which decides. That lowered r²SCAN's own state by 0.37 eV at −4. No such find was supplied at other charges, whose changes in the larger supercell stay as they were.", "Only the nearest neighbours are listed, so longer bonds may be left out.", "Every value leaves out spin–orbit coupling, which in r²SCAN hardly changes the host's gap.", "The host was relaxed with its symmetry kept. On a coarser k-mesh that both codes took, VASP's gap with the supercell's PAW files differs from our DFT code's in HSE06 by −0.087 eV (−1.5%), and in DD-RSH-CAM by −0.165 eV (−2.4%). The conduction-band bottom is set by our DFT code's gap, so depths below it from VASP's cells would change by as much against VASP's own.", "DD-RSH-CAM's share of exact exchange comes from the electronic permittivity in r²SCAN, and wasn't made self-consistent. Fitted to the screening in the random-phase approximation on r²SCAN's bands, its inverse range is 1.51 Å⁻¹.", "The search can still miss a lower structure. In 91 settled defects of a random sample, twelve further random starting structures at each charge that they held lowered the least energy at some Fermi level by over 0.1 eV in 11, in r²SCAN's first supercell. The median of those falls was 0.4 eV (17% of the gap), and the largest 1.9 eV. Counting unstable charges too, 27 of 424 states fell by over 0.1 eV. This record's values include no such further random structures.", "To scale any error here, 0.1 eV is 1.8% of this crystal's gap in HSE06. The tests and other runs of ours that the methods' notes cite mostly used earlier builds of the programs."], "on r²SCAN": ["Aligned by the mean electrostatic potential, HSE06's valence-band top lies 0.70 eV below r²SCAN's, and its conduction-band bottom 0.43 eV above r²SCAN's, whose gap is 4.55 eV with the supercell's settings. Unless it is said below, a deep level stays put while those edges move, so its depth changes by that edge's shift.", "With r²SCAN, VASP also relaxed the states that are stable or nearly so in a larger supercell, of 144 atoms whose images lie 12.4 Å apart, and corrected them likewise. That changed their energies by +0.03 eV at 0, +0.04 eV at −1, +0.04 eV at −2, +0.02 eV at −3 and +0.01 eV at −4. The results include those changes, while the structures and the relaxation that follows a capture are the first cell's. Any other charge takes the change of the nearest one that was repeated. Counting from the valence-band top, the first cell alone gave (0/−1) at 2.41 eV; (−1/−2) at 2.57 eV; (−2/−3) at 4.35 eV; (−3/−4) at 4.58 eV.", "At a charge of −2, it has 4 O at 1.97 to 2.05 Å, where Hf had 7 O at 2.04 to 2.25 Å (of which 3 O are now 2.95 to 3.06 Å away), and lies 0.8 Å off the site. At a charge of −3, with one unpaired electron and 73% of the atoms' spin on one Pd, it has 4 O at 2.07 to 2.25 Å, where Hf had 7 O at 2.04 to 2.25 Å (of which 3 O are now 2.99 to 3.08 Å away), and lies 0.8 Å off the site. At a charge of −1, with one unpaired electron and 66% of the atoms' spin on one Pd, it has 6 O at 1.97 to 2.23 Å, where Hf had 7 O at 2.04 to 2.25 Å (of which 1 O is now 2.84 Å away), and lies 0.3 Å off the site. At a charge of 0, it has 6 O at 1.96 to 2.15 Å, where Hf had 7 O at 2.04 to 2.25 Å (of which 1 O is now 2.85 Å away), and lies 0.3 Å off the site. At a charge of −4, it has 2 O at 2.04 Å, where Hf had 7 O at 2.04 to 2.25 Å (of which 5 O are now 2.65 to 3.76 Å away), and lies 1.4 Å off the site, and one O atom has moved 1.1 Å off its site.", "At a charge of −1 the defect can capture an electron from the conduction-band bottom, which frees 3.12 eV. The atoms then move, by 11.4 amu^½ Å in mass-weighted distance, and give 1.91 eV to phonons, so the emission peaks at 1.20 eV. Of that relaxation, 0.32 eV is the correction for the cell's size, mostly for the ions' polarisation beyond it. The motion and its forces are only those within the cell. Any error in HSE06's gap passes into these energies. So this capture's relaxation probably includes a step from one well to another, which one pair of parabolas doesn't describe, and no phonon energy, Huang–Rhys factor, barrier or width is given. This isn't the light of a transition within Pd's own d or f shells, which wasn't calculated. In our tests of an earlier version of this method in GaN, emission peaks were 0.15 to 0.9 eV too low, or 4 to 26% of its gap.", "Where Pd has a partly filled d or f shell, its levels are less sure, since r²SCAN misplaces such a shell. No run was made at a positive charge, since the search stops where PBEsol shows no level of the defect's own for more holes, so such a state isn't ruled out.", "O₂ is taken as no richer than at 1000 K and 1 bar, and all else is at 0 K. With the Fermi level less than 2.15 eV below the conduction-band bottom its energy is below zero, so it would form until it had pushed the Fermi level back.", "The charge −1 is stable by only 0.08 eV, which is within this method's error, so it may not be stable at all. HSE06 often makes so wide a gap too narrow, by a few tenths of an eV or, in the widest, by over 2 eV, so levels may lie further from one edge or both than is given, and one just inside the true gap may be missed. The edges' error also passes into the formation energies of charged states, and of those with a shallow or localised carrier.", "The chemical potentials rest on energies at 0 K in r²SCAN, by our DFT code, of the elements, the host and any competing phases, each relaxed within its symmetry and searched for lower magnetic states in small cells. Those phases were picked from lists of known and predicted crystals by earlier calculations and learned potentials' estimates, so one may have been missed. Unmeasured cells that seem to be only the host with a little of the guest weren't counted."], "on HSE06": ["Our DFT code then relaxed the perfect cell and six of the defect's structures in HSE06, on the same lattice. The perfect cell's atoms hardly moved. The valence-band top and the gap of 5.72 eV are HSE06's by our DFT code for the crystal's own cell, whose atoms were relaxed likewise, but on a k-mesh and with its symmetry kept. That widened the gap by 0.04 eV.", "At each structure's end our DFT code searched for a lower electronic state, with the net spin free. The atoms were held in that search, so it can miss a state that is lower only once they have moved. For the states that count it found none more than 0.03 eV lower.", "Last, this hybrid relaxed the defect straight from each supplied structure. At −4 that gave the state that counts, whose gain on relaxing is from there.", "With r²SCAN, VASP also relaxed the states that are stable or nearly so in a larger supercell, of 144 atoms whose images lie 12.4 Å apart, and corrected them likewise. That changed their energies by +0.03 eV at 0, +0.04 eV at −1, +0.04 eV at −2, +0.02 eV at −3 and +0.01 eV at −4. HSE06 wasn't run in that cell, and its energies at those charges are given the same changes. Any other charge takes the change of the nearest one that was repeated.", "As the Fermi level rises through the gap, the defect's charge goes from 0 to −1, then −2, then −3, then −4. (0/−1) lies 2.33 eV above the valence-band top and 3.39 eV below the conduction-band bottom. (−1/−2) lies 2.48 eV above the valence-band top and 3.25 eV below the conduction-band bottom. (−2/−3) lies 4.38 eV above the valence-band top and 1.35 eV below the conduction-band bottom. (−3/−4) lies 4.83 eV above the valence-band top and 0.90 eV below the conduction-band bottom. No positive state was found to be stable in the gap.", "Counting from the valence-band top, the study from r²SCAN's energies, in HSE06's gap of 5.68 eV on r²SCAN's structure, has (0/−1) at 2.41 eV; (−1/−2) at 2.57 eV; (−2/−3) at 4.32 eV; (−3/−4) at 4.57 eV.", "At a charge of −2, it has 4 O at 1.95 to 2.04 Å, where Hf had 7 O at 2.04 to 2.24 Å (of which 3 O are now 2.95 to 3.06 Å away), and lies 0.8 Å off the site. At a charge of −1, with one unpaired electron and 64% of the atoms' spin on one Pd, it has 6 O at 1.96 to 2.23 Å, where Hf had 7 O at 2.04 to 2.24 Å (of which 1 O is now 2.83 Å away), and lies 0.3 Å off the site. At a charge of −3, with one unpaired electron and 74% of the atoms' spin on one Pd, it has 4 O at 2.06 to 2.25 Å, where Hf had 7 O at 2.04 to 2.24 Å (of which 3 O are now 2.96 to 3.05 Å away), and lies 0.8 Å off the site. At a charge of 0, it has 6 O at 1.93 to 2.14 Å, where Hf had 7 O at 2.04 to 2.24 Å (of which 1 O is now 2.85 Å away), and lies 0.3 Å off the site. At a charge of −4, it has 2 O at 2.03 Å, where Hf had 7 O at 2.04 to 2.24 Å (of which 5 O are now 2.65 to 3.75 Å away), and lies 1.4 Å off the site, and one O atom has moved 1.1 Å off its site.", "The defect's own relaxation in HSE06 gained 0.04 eV at 0, 0.02 eV at −1, 0.01 eV at −2, 0.01 eV at −3 and 0.44 eV at −4.", "At a charge of −1 the defect can capture an electron from the conduction-band bottom, which frees 3.25 eV. The atoms then move, by 11.3 amu^½ Å in mass-weighted distance, and give 1.98 eV to phonons, so the emission peaks at 1.27 eV. Of that relaxation, 0.31 eV is the correction for the cell's size, mostly for the ions' polarisation beyond it. The motion and its forces are only those within the cell. Any error in HSE06's gap passes into these energies. So this capture's relaxation probably includes a step from one well to another, which one pair of parabolas doesn't describe, and no phonon energy, Huang–Rhys factor, barrier or width is given. This isn't the light of a transition within Pd's own d or f shells, which wasn't calculated. This hybrid's light, as it's calculated here, wasn't checked against measurement.", "Where Pd has a partly filled d or f shell, its levels are less sure, since its starting structures and spins come mostly from semilocal functionals, and a hybrid too can misplace such a shell. No run was made at a positive charge, since the search stops where PBEsol shows no level of the defect's own for more holes, so such a state isn't ruled out.", "The charge −1 is stable by only 0.07 eV, which is within this method's error, so it may not be stable at all. HSE06 often makes so wide a gap too narrow, by a few tenths of an eV or, in the widest, by over 2 eV, so levels may lie further from one edge or both than is given, and one just inside the true gap may be missed."], "on DD-RSH-CAM": ["Our DFT code then relaxed the perfect cell and six of the defect's structures in DD-RSH-CAM, on the same lattice. The perfect cell's atoms moved by up to 0.02 Å, which gained 0.04 eV, and the defect's structures were given the same moves beforehand. The valence-band top and the gap of 6.84 eV are DD-RSH-CAM's by our DFT code for the crystal's own cell, whose atoms were relaxed likewise, but on a k-mesh and with its symmetry kept. That widened the gap by 0.09 eV. DD-RSH-CAM's share of exact exchange falls from 100% at short range to 22% at long range, which is the inverse of the crystal's electronic permittivity, and is half way between at 0.3 Å. Where a band edge is made of d levels whose shell isn't full, DD-RSH-CAM's gap can be far too wide: by 1 to 3 eV in the monoxides from MnO to NiO (Liu et al., 2020, J. Phys.: Condens. Matter 32, 015502). In our tests it is 0.7 eV too wide in TiO₂, whose shell is empty, and in LiCoO₂, whose cobalt has no moment, it is 6.5 eV where HSE06 gives 4.2.", "At each structure's end our DFT code searched for a lower electronic state, with the net spin free. The atoms were held in that search, so it can miss a state that is lower only once they have moved. For the states that count it found none more than 0.03 eV lower.", "Last, this hybrid relaxed the defect straight from each supplied structure. At −4 that gave the state that counts, whose gain on relaxing is from there.", "With r²SCAN, VASP also relaxed the states that are stable or nearly so in a larger supercell, of 144 atoms whose images lie 12.4 Å apart, and corrected them likewise. That changed their energies by +0.03 eV at 0, +0.04 eV at −1, +0.04 eV at −2, +0.02 eV at −3 and +0.01 eV at −4. DD-RSH-CAM wasn't run in that cell, and its energies at those charges are given the same changes. Any other charge takes the change of the nearest one that was repeated.", "As the Fermi level rises through the gap, the defect's charge goes from 0 to −1, then −2, then −3, then −4. (0/−1) lies 2.70 eV above the valence-band top and 4.14 eV below the conduction-band bottom. (−1/−2) lies 3.11 eV above the valence-band top and 3.73 eV below the conduction-band bottom. (−2/−3) lies 4.91 eV above the valence-band top and 1.93 eV below the conduction-band bottom. (−3/−4) lies 5.85 eV above the valence-band top and 0.99 eV below the conduction-band bottom. No positive state was found to be stable in the gap.", "Counting from the valence-band top, the study from r²SCAN's energies, in HSE06's gap of 5.7 eV, has (0/−1) at 2.41 eV; (−1/−2) at 2.57 eV; (−2/−3) at 4.32 eV; (−3/−4) at 4.57 eV. That puts (0/−1) 3.27 eV, (−1/−2) 3.12 eV, (−2/−3) 1.36 eV and (−3/−4) 1.11 eV below HSE06's conduction-band bottom.", "At a charge of −2, it has 4 O at 1.95 to 2.04 Å, where Hf had 7 O at 2.04 to 2.25 Å (of which 3 O are now 2.94 to 3.05 Å away), and lies 0.8 Å off the site. At a charge of −1, with one unpaired electron and 70% of the atoms' spin on one Pd, it has 6 O at 1.95 to 2.24 Å, where Hf had 7 O at 2.04 to 2.25 Å (of which 1 O is now 2.83 Å away), and lies 0.3 Å off the site. At a charge of −3, with one unpaired electron and 77% of the atoms' spin on one Pd, it has 4 O at 2.09 to 2.26 Å, where Hf had 7 O at 2.04 to 2.25 Å (of which 3 O are now 2.92 to 3.00 Å away), and lies 0.7 Å off the site. At a charge of 0, it has 6 O at 1.91 to 2.14 Å, where Hf had 7 O at 2.04 to 2.25 Å (of which 1 O is now 2.86 Å away), and lies 0.3 Å off the site. At a charge of −4, it has 2 O at 2.03 Å, where Hf had 7 O at 2.04 to 2.25 Å (of which 5 O are now 2.68 to 3.73 Å away), and lies 1.4 Å off the site, and one O atom has moved 1.0 Å off its site.", "The defect's own relaxation in DD-RSH-CAM gained 0.07 eV at 0, 0.03 eV at −1, 0.02 eV at −2, 0.04 eV at −3 and 0.46 eV at −4.", "At a charge of −1 the defect can capture an electron from the conduction-band bottom, which frees 3.73 eV. The atoms then move, by 11.3 amu^½ Å in mass-weighted distance, and give 1.99 eV to phonons, so the emission peaks at 1.74 eV. Of that relaxation, 0.32 eV is the correction for the cell's size, mostly for the ions' polarisation beyond it. The motion and its forces are only those within the cell. Any error in DD-RSH-CAM's gap passes into these energies. So this capture's relaxation probably includes a step from one well to another, which one pair of parabolas doesn't describe, and no phonon energy, Huang–Rhys factor, barrier or width is given. This isn't the light of a transition within Pd's own d or f shells, which wasn't calculated. This hybrid's light, as it's calculated here, wasn't checked against measurement.", "Where Pd has a partly filled d or f shell, its levels are less sure, since its starting structures and spins come mostly from semilocal functionals, and a hybrid too can misplace such a shell. No run was made at a positive charge, since the search stops where PBEsol shows no level of the defect's own for more holes, so such a state isn't ruled out."]}, "run_times": ["HSE06 single point, with a search for lower states, in our DFT code (72 atoms): 380 s on 8 vCPUs (AMD EPYC).", "HSE06 relaxation, with a search for lower states, in our DFT code, 5 runs (72 atoms): 234 to 1,161 s each on 8 vCPUs (AMD EPYC, Intel Xeon).", "HSE06 band edges of the host in our DFT code (12 atoms): 18 s on 16 vCPUs (AMD EPYC).", "HSE06 relaxation of the host's own cell in our DFT code (12 atoms): 77 s on 8 vCPUs (AMD EPYC).", "HSE06 band edges of the host in our DFT code (12 atoms): 34 s on 8 vCPUs (AMD EPYC).", "HSE06 relaxation, with a search for lower states, in our DFT code (72 atoms): 33 s on one H100.", "HSE06 relaxation, with a search for lower states, in our DFT code (72 atoms): 28 s on one H200.", "DD-RSH-CAM single point, with a search for lower states, in our DFT code (72 atoms): 658 s on 8 vCPUs (AMD EPYC).", "DD-RSH-CAM relaxation, with a search for lower states, in our DFT code, 6 runs (72 atoms): 457 to 2,041 s each on 8 vCPUs (AMD EPYC, Intel Xeon).", "DD-RSH-CAM band edges of the host in our DFT code (12 atoms): 44 s on 16 vCPUs (AMD EPYC).", "DD-RSH-CAM relaxation of the host's own cell in our DFT code (12 atoms): 110 s on 8 vCPUs (AMD EPYC).", "DD-RSH-CAM band edges of the host in our DFT code (12 atoms): 155 s on 8 vCPUs (Intel Xeon).", "DD-RSH-CAM relaxation, with a search for lower states, in our DFT code (72 atoms): 51 s on one H200.", "HSE06 single point, with a search for lower states, in our DFT code (72 atoms): 17 s on one H200.", "DD-RSH-CAM single point, with a search for lower states, in our DFT code (72 atoms): 28 s on one H100.", "HSE06 single point of a reference in our DFT code, 2 runs (1 to 2 atoms): 21 to 61 s each on 8 vCPUs (AMD EPYC).", "r²SCAN single point, with a search for lower states, in our DFT code, 6 runs (72 atoms): 44 to 114 s each on 8 vCPUs (AMD EPYC).", "r²SCAN single point of a reference in our DFT code, 2 runs (1 to 2 atoms): 3 to 7 s each on 8 vCPUs (AMD EPYC).", "G₀W₀ of the host in our DFT code (12 atoms): 7 s on 32 vCPUs (AMD EPYC).", "G₀W₀ of a doped supercell in our DFT code, 3 runs (72 atoms): 66 to 74 s each on 16 vCPUs (AMD EPYC)."]}